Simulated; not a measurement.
{"material": "amorphous Sb₃₀Ge₂₆Se₄₄", "nominal_atomic_percent": {"Ge": 26.0, "Sb": 30.0, "Se": 44.0}, "how_its_cells_were_made": "A learned potential (a NEP) cooled 6 melts of about 100 atoms (starting temperature 1200 K) at 0.7 K/ps, under 0.3 GPa, and another, PET-MAD, annealed them. VASP, in r²SCAN+rVV10 without spin, then relaxed each glass's atoms and volume at 0 K. The melts were cooled under a load, which was chosen to bring six trial glasses near their measured densities. So fast a quench leaves more disorder than a real glass has, and the composition may really crystallise or unmix.", "cell": "Number 4 of 6. One cell's values scatter about the glass's.", "atoms_in_the_cell": {"Ge": 26, "Sb": 30, "Se": 44}, "structure": {"method": "A learned potential's quench, last relaxed in r²SCAN+rVV10 by our DFT code.", "cubic_cell_side_angstrom": 14.311, "positions_angstrom": {"Ge": [[10.02, 8.13, 5.18], [3.97, 9.17, 10.96], [13.52, 4.49, 8.68], [14.29, 0.16, 8.2], [10.98, 13.12, 0.49], [0.79, 3.65, 6.95], [6.14, 0.63, 1.98], [5.54, 3.18, 13.46], [6.19, 1.78, 11.49], [13.36, 6.88, 5.36], [13.32, 2.34, 3.46], [8.77, 6.47, 2.04], [5.98, 1.59, 7.62], [8.33, 4.37, 10.34], [0.42, 11.04, 9.69], [10.97, 9.84, 2.27], [6.45, 12.22, 7.63], [12.54, 10.47, 12.47], [5.45, 10.24, 6.43], [8.44, 1.24, 7.5], [8.75, 13.09, 7.62], [14.14, 12.74, 2.07], [2.64, 11.29, 10.88], [5.97, 2.41, 5.26], [14.2, 2.4, 11.52], [11.13, 13.63, 10.66]], "Sb": [[9.51, 3.09, 3.81], [10.02, 3.38, 7.06], [12.18, 6.51, 1.82], [13.92, 10.09, 1.87], [5.8, 13.68, 12.62], [14.02, 8.39, 10.05], [3.26, 3.98, 12.2], [11.52, 2.93, 9.62], [1.87, 12.63, 4.63], [1.53, 9.79, 3.97], [0.66, 4.51, 0.74], [5.68, 6.77, 8.9], [7.25, 12.5, 2.8], [4.87, 11.63, 4.19], [7.18, 7.49, 13.22], [1.94, 8.38, 7.44], [5.85, 7.6, 6.13], [4.44, 10.99, 0.38], [3.99, 13.53, 10.33], [13.03, 5.95, 13.43], [4.1, 9.31, 2.74], [11.05, 10.52, 7.5], [0.56, 9.44, 13.53], [11.71, 1.61, 12.55], [2.94, 6.96, 9.8], [12.54, 6.87, 8.05], [5.46, 4.2, 2.1], [3.18, 6.6, 5.5], [7.83, 2.67, 1.3], [10.74, 4.22, 13.34]], "Se": [[6.46, 4.64, 4.62], [10.55, 11.13, 13.5], [10.2, 12.38, 5.91], [9.47, 0.39, 13.98], [6.28, 12.29, 10.03], [3.28, 10.58, 7.44], [13.58, 13.12, 4.34], [9.57, 7.48, 14.16], [10.98, 5.95, 5.19], [6.32, 6.68, 1.34], [10.41, 5.35, 10.91], [2.14, 13.37, 2.14], [1.79, 11.69, 13.11], [9.63, 11.78, 9.45], [4.5, 0.77, 0.15], [0.06, 12.15, 7.58], [4.85, 13.87, 6.94], [11.75, 3.87, 2.09], [11.91, 0.45, 8.45], [6.23, 9.04, 10.05], [0.41, 4.66, 10.73], [6.61, 5.19, 11.88], [0.77, 1.32, 6.3], [13.16, 14.14, 0.38], [4.92, 2.57, 9.52], [4.17, 8.71, 13.33], [11.31, 1.29, 4.39], [7.96, 0.99, 4.98], [13.33, 12.43, 11.23], [11.62, 8.98, 10.87], [1.7, 2.14, 13.15], [8.52, 8.6, 3.41], [1.18, 0.84, 10.08], [2.69, 5.75, 14.03], [9.06, 8.82, 7.23], [8.12, 4.9, 8.03], [3.07, 4.54, 7.15], [0.41, 6.69, 2.27], [4.47, 1.51, 3.62], [10.66, 12.28, 2.64], [14.23, 4.47, 4.91], [7.07, 10.79, 0.87], [11.88, 9.55, 4.73], [8.44, 1.98, 10.7]]}}, "density": {"method": "The volume that VASP's r²SCAN+rVV10 gave after the learned potential's quench.", "known_error": "It was about 4% under the measured density in 32 chalcogenide glasses and films.", "g_per_cm3": 5.11}, "thermal_conductivity": {"method": "Calculated by the harmonic theory of Allen and Feldman, in r²SCAN+rVV10 without spin, by our plane-wave PAW DFT code. That relaxed the cell's atoms again at its volume, to 0.003 eV/Å, and found its force constants by perturbation theory, at 300 eV and Γ. They were interpolated to 4×4×4 wavevectors. The long-ranged forces of the Born charges are left out in this cell, where the filled and empty levels at that k-point, which may be a defect's, lie within 0.5 eV, and the levels there are smeared by 0.05 eV. A mode's diffusivity sums its couplings to the others by the heat flux, and we gave that sum's delta function a Gaussian's standard deviation of 0.37 meV, which is four spacings of the lower half of the modes. The modes have Bose–Einstein statistics, and the structure is frozen at every temperature. Anharmonicity, the long free paths of sound waves, any electrons' heat and a film's interfaces are left out.", "known_error": "It usually reads low, and it failed its check on changes. For about 35 chalcogenide glasses and films at room temperature, it gave a median of about 0.75 of the measured value, and 0.6 to 1.15 for eight in ten. Most bulk selenides read about 0.7, as did Ge₂Sb₂Te₅, the best-measured film, while one laboratory's films and two Te-rich glasses mostly read high. It followed the changes among bulk Ge–Ga–Se glasses, but among like tellurides it did worse than assuming none. Other temperatures are unchecked, and many such glasses soften or crystallise below 600 K.", "at_300_k_w_per_m_k": 0.157, "along_x_y_and_z_at_300_k_w_per_m_k": [0.141, 0.149, 0.18], "by_temperature_w_per_m_k": {"100 K": 0.144, "150 K": 0.151, "200 K": 0.154, "250 K": 0.156, "300 K": 0.157, "400 K": 0.157, "500 K": 0.158, "600 K": 0.158}}, "run_times": ["r²SCAN+rVV10 relaxation, perturbation theory and Allen–Feldman sums in our DFT code (100 atoms): 1,210 s on 16 vCPUs (AMD EPYC)."]}